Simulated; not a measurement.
{"formula": "ScSnH", "space_group": "P-6m2", "property": "orbital make-up of the electronic states", "method": {"name": "r²SCAN, with Löwdin's projections of the states", "program": "our DFT code", "known_error": "In our tests on 61 crystals, our DFT code and VASP agreed within 0.05 eV on a centre and 1 point on a share nine times in ten, but another choice of orbitals often changes a share by 10 to 60% of itself, and typically moves a centre by 0.1 eV, or by 0.3 for an early metal's d and 0.7 for a metal's p."}, "notes": ["Our DFT code projects the states on free atoms' orbitals, made orthogonal by Löwdin's method, and our own script averages over energy, so counts and shares are approximate.", "A shell's centre is the mean energy of the middle 80% of its filled states, over all its element's atoms, and its marks are the means around their 10% and 90% points. Its count includes its share of the bonds, so a formally empty shell has one too.", "Energies are from the Fermi level, and states are counted down to −12 eV, or −17 for Sc 3d, Sn 5s and Sn 5p. A shell may have gaps between its marks, so its centre is a mean and needn't be a level. Weight in a distant band can pull a mark far out, and the centre too.", "Densities of states are of both spins, and are converged to about 5%, except beside narrow peaks and in dips. Those at the Fermi level are averaged over about 0.1 eV, so beside a steep edge they take in its tail.", "The rest of the states lies in shells that aren't named, such as most elements' outer s, or in no orbital, as between the atoms. Most metals' empty p shells aren't projected on, so their neighbours' counts and shares take in part of that weight.", "The d shell of Sc is wide enough to take in part of the neighbours' states, so its weight in the filled states and at the Fermi level can be too high.", "These states are calculated without spin–orbit coupling, which would split Sn 5p."], "values": {"filled_shells": {"Sc 3d": {"electrons_per_atom": 1.9, "centre_eV": -2.61, "lower_mark_eV": -5.9, "upper_mark_eV": -0.7}, "Sn 5s": {"electrons_per_atom": 1.5, "centre_eV": -7.23, "lower_mark_eV": -9.6, "upper_mark_eV": -3.9}, "Sn 5p": {"electrons_per_atom": 2.8, "centre_eV": -2.64, "lower_mark_eV": -7.1, "upper_mark_eV": -0.9}, "H 1s": {"electrons_per_atom": 1.2, "centre_eV": -5.22, "lower_mark_eV": -6.9, "upper_mark_eV": -3.0}}, "states_at_the_fermi_level_per_eV_per_atom": 0.22, "mean_states_per_eV_per_atom_in_ranges_from_the_fermi_level": {"−1.5 to 0 eV": 0.25, "−0.3 to 0 eV": 0.21, "0 to 0.3 eV": 0.23, "0 to 1.5 eV": 0.41}, "shares_at_the_fermi_level_percent": {"Sc 3d": 51, "Sn 5p": 41, "Sn 5s": 3, "H 1s": 1, "the rest": 4}, "states_at_the_fermi_level_per_eV_per_atom_of_its_element": {"Sc 3d": 0.33, "Sn 5s": 0.019, "Sn 5p": 0.27, "H 1s": 0.006}}, "structure": {"cell": {"a": 3.395, "c": 4.894}, "sites": [["Sc", "1a", 0, 0, 0], ["Sn", "1d", "1/3", "2/3", 0.5], ["H", "1e", "2/3", "1/3", 0]], "relaxed_in": "r²SCAN", "starting_structure": "a calculated one from the Alexandria database"}, "ground_state": {"method": "r²SCAN", "program": "our DFT code", "energy_above_hull_meV_per_atom": 0, "magnetic_order": "none"}, "notes_on_the_results": {"notes": ["Within 1.5 eV of the Fermi level the density of states, per eV and atom and averaged over about 0.1 eV, is highest (1.10) at the upper end of that range. Within 1.5 eV of the Fermi level it is lowest (0.19) at −0.90 eV."]}, "run_times": {"this_property": ["Our DFT code, r²SCAN single point with density of states (3 atoms, 1,008 k-points, 6,776-point k-mesh for the density of states): 8 s on 4 vCPUs (AMD EPYC)."]}}